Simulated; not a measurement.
{"formula": "Rb2BaSnSb2", "space_group": "Pmc2_1", "property": "Mössbauer parameters", "of": {"nucleus": "119Sn"}, "method": {"name": "r²SCAN+rVV10", "program": "dft", "known_error": "In our tests its isomer shifts missed 27 measured ones by 0.12 mm/s on average, and its splittings were typically a quarter off, and too large for tin(II)."}, "notes": ["The parameters are for atoms at rest. Velocities are for the γ ray of 23.87 keV. The splitting has the sign of eQVzz, for the excited level's tabulated quadrupole moment Q of −132 mb (Stone, IAEA, INDC(NDS)-0833, 2021).", "The isomer shift is against CaSnO₃ or SnO₂, from the density at the nucleus by a straight line that is fitted to the measured shifts of 27 sites. How well it ranks similar crystals hasn't been tested.", "Spin–orbit coupling is left out, which can move the gradients at and beside Sn and Sb. In our tests it moved some heavy elements' by next to nothing, and Bi's in Bi₂Se₃ by over half.", "The remaining notes are on the crystal's structure and ground state.", "With spin–orbit coupling a gap in r²SCAN+rVV10 is usually too narrow, so it needn't be nearer the real one than the gap without."], "caution": "The crystal's structure or ground state is in some doubt; see the notes after the results.", "values": {"sites": {"Sn": {"isomer_shift_mm_per_s": 2.47, "quadrupole_splitting_mm_per_s": 1.21, "Vzz_1e21_V_per_m2": -14.4, "asymmetry": 0.26, "Vzz_axis": "at 42° to its shortest bond (to Sb)"}}}, "structure": {"cell": {"a": 4.697, "b": 10.039, "c": 10.033}, "sites": [["Rb", "2a", 0, 0.1951, 0], ["Rb", "2b", 0.5, 0.0857, 0.3205], ["Ba", "2a", 0, 0.4438, 0.4331], ["Sn", "2b", 0.5, 0.2901, 0.7339], ["Sb", "2a", 0, 0.1506, 0.6048], ["Sb", "2b", 0.5, 0.4327, 0.161]], "relaxed_in": "r²SCAN+rVV10", "starting_structure": "a calculated one from the Alexandria database"}, "ground_state": {"method": "r²SCAN+rVV10", "program": "dft", "energy_above_hull_meV_per_atom": 21, "magnetic_order": "none"}, "notes_on_the_results": {"notes": ["By Löwdin's projections, Sn's valence shell holds 1.62 s and 2.57 p electrons, of which the p orbital along the axis of Vzz holds 1.02 electrons, and the two across it 0.78 each on average. These counts move charge from anions to cations, so they compare only between sites with like neighbours, and to about 0.03 electron. In our tests such counts followed large changes of a gradient, but not always those of about 10%. In a few test crystals an s electron was worth about +3.6 mm/s of shift, and a p electron −0.4.", "The remaining notes are on the crystal's structure and ground state.", "In r²SCAN+rVV10, a gap as narrow as this crystal's is often half the real one, or less."]}, "run_times": {"this_property": ["r²SCAN+rVV10 single point with electric field gradients (12 atoms, 84 k-points): 88 s on 4 vCPUs (Intel Xeon).", "r²SCAN+rVV10 single point (12 atoms, 84 k-points): 88 s on 4 vCPUs (Intel Xeon).", "Together these used 12 vCPU-minutes."]}}